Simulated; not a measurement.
{"subject": "Diffusion of one W adatom on bare NiAl(110)", "series": ["Adatoms on bare NiAl(110), in which the adatom changes", "W adatoms on bare faces of compounds and semiconductors, in which the substrate changes"], "substrate": "The cell has Al₃₂Ni₃₂ and one adatom, in 11.43 × 9.90 Å at 125°, and is 21.6 Å high. The slab was cut from the bulk crystal, with 4 atomic layers. The lowest 2 are held at the bulk's places. Its lattice constants are r²SCAN+rVV10's. The clean slab was relaxed in each semilocal method, also from one random shake, which found nothing lower by over 0.02 eV.", "method": {"r²SCAN+rVV10": "Plane-wave PAW in the DFT code, with a cutoff of 510 eV (the middle of a smooth one), 3 × 3 k-points centred on Γ, Gaussian smearing of 0.15 eV extrapolated to zero, and a dipole correction. Spin is collinear, with a free moment. Each site and saddle is converged to 0.03 eV/Å on DFT's own forces, and each saddle's DFT curvature along its path is negative or nearly zero, unless a doubt says otherwise. Forces had an SCF tolerance of 1e-6 eV an atom, which is looser than the default. Each energy had the default, and the program's search for lower electronic states.", "rev-vdW-DF2": "Converged in the same way in the same cell, with a cutoff of 420 eV. r²SCAN+rVV10's points didn't give its barriers, so it had a search of its own, from those paths.", "RPBE": "Converged in the same way in the same cell, with a cutoff of 420 eV. r²SCAN+rVV10's points didn't give its barriers, so it had a search of its own, from those paths.", "search": "The learned potential PET-OMat-S v1.0.0, corrected to this case's 23 r²SCAN+rVV10 points, proposed the structures. From 5 unlike places it found 3 sites and traced 4 paths between sites. Exchange with the surface's atoms isn't covered. Every energy here is DFT's, but which sites a saddle joins, and the stability of each point in other directions, rest on that corrected potential.", "left_out": "The energies have no zero-point or thermal part, and no spin–orbit coupling. The cell is neutral, and the surface has no defects but those named."}, "known_errors": ["Against 87 measured barriers on flat faces, mostly of metals, r²SCAN+rVV10's median error is 26% (0.08 eV), more often too high than too low, which misses our mark of 20%. Between cases that share an adatom or a substrate and differ by over 0.1 eV, it has the right order in 169 of 186 pairs, with a mean error of 47% of the mean difference. The measurements have errors too, and those of different laboratories sometimes differ severalfold. Only 9 of them aren't on metals (Ge(001), Si(001), TiO2(110), graphene), and there the median error is 31% (0.09 eV), or 26% in PBEsol.", "Against 26 measured adsorption energies of metal atoms, nearly all on metals, r²SCAN+rVV10's median error is 26% (0.53 eV; always guessing the measured median gives 15%), and it binds too strongly in 21. That misses our mark of 10%.", "A harder search from other starts, begun on another potential, was made for 19 random cases of this sort (4 slower ones, on the less symmetric faces above all, had not ended, and may do worse). It changed 1 of 18 barriers by over 0.03 eV (+0.12 eV), and 3 more had a value in only one of the searches. Rearranged structures are only met by chance, and it met one over 0.1 eV below the usual search's lowest in 4 of those cases. In one its lowest site was 0.1 eV (3%) lower.", "Thicker or wider slabs of this sort weren't tried with an adatom."], "meanings": "An adsorption energy is from the clean slab and the free atom, and is negative where the atom binds. A barrier for hopping is the highest saddle on the lowest route that was found from the adatom's lowest site to a copy of it, less that site's energy. A structure counts as rearranged, and not as a site, if an atom of the slab has left its place, or if the adatom lies over 2 Å below where it would touch the slab from above (by covalent radii).", "energies_eV": {"barrier for hopping, in the easiest direction": {"r²SCAN+rVV10": 1.018, "rev-vdW-DF2": 1.006, "RPBE": 0.913}, "adsorption energy": {"r²SCAN+rVV10": -4.213, "rev-vdW-DF2": -4.803, "RPBE": -3.729}}, "agreement_between_methods": ["The barrier for hopping spans 0.105 eV among these 3 methods, or 11% of their mean size.", "The adsorption energy spans 1.074 eV among these 3 methods, or 25% of their mean size.", "The separate search in rev-vdW-DF2 found the directions unlike, with a barrier of 1.055 eV in any but the easiest.", "The separate search in RPBE found the directions unlike, with a barrier of 0.960 eV in any but the easiest.", "They agree on the sign of each energy that more than one of them gives."], "rates_per_second": {"about": "At 25, 100, 250 and 400 °C, for crossing one copy of that saddle from the site that its barrier counts from, by transition-state theory with no tunnelling or recrossing. Every method takes r²SCAN+rVV10's prefactors, which treat the adatom alone, on a held slab, as a quantum harmonic oscillator. The prefactors haven't been checked against measurements, and an error of 0.1 eV in a barrier changes a rate 49-fold at 25 °C and 5.6-fold at 400 °C.", "hopping, in the easiest direction": {"prefactor": "4.6e12, 4.6e12, 4.6e12, 4.6e12 (from vibrations of 3.3, 3.8 and 4.5 THz at the site, and 2.8 and 4.4 THz across the saddle)", "r²SCAN+rVV10": "2.9e-5, 8.2e-2, 7.1e2, 1.1e5", "rev-vdW-DF2": "4.6e-5, 1.2e-1, 9.3e2, 1.3e5", "RPBE": "1.7e-3, 2.1e0, 7.3e3, 6.7e5", "fastest_over_slowest": "60, 26, 10, 6.1"}}, "routes_in_r²SCAN+rVV10": {"barrier for hopping, in the easiest direction": "Routes of this height span the whole plane. On the corrected potential one of them has 2 moves, of 1.7 and 1.7 Å, and advances by (2.8, 0.0) Å."}, "sites_and_saddles_in_r²SCAN+rVV10": {"lowest site": {"nearest_neighbours_A": "2 Ni at 2.27, 2 Al at 2.54", "height_over_the_clean_slab's_outermost_atom_A": 1.4, "most_displaced_atom_of_the_slab": "Ni, by 0.34 Å", "adatom's_Bader_charge_e": -0.73, "adatom's_Hirshfeld_moment_muB": 0.4, "cell's_moment_muB": 0.2, "change_in_the_work_function_eV": -0.72, "atoms_around_the_adatom_A": "W 0.00 0.00 0.00; Ni 1.74 0.00 -1.46; Ni -1.74 0.00 -1.46; Al 0.00 2.11 -1.41; Al 0.00 -2.11 -1.41; Al 0.00 0.00 -3.33; Al 2.90 2.06 -1.37; Al -2.90 2.06 -1.37; Al 2.90 -2.06 -1.37; Al -2.90 -2.06 -1.37"}, "saddle of the hop": {"energy_over_the_lowest_site_eV": 1.018, "nearest_neighbours_A": "1 Ni at 2.20, 1 Al at 2.50, 1 Al at 2.59", "height_over_the_clean_slab's_outermost_atom_A": 1.65, "most_displaced_atom_of_the_slab": "Ni, by 0.23 Å", "adatom's_Bader_charge_e": -0.71, "adatom's_Hirshfeld_moment_muB": 1.48, "cell's_moment_muB": 1.08, "change_in_the_work_function_eV": -0.7, "adatom's_rough_share_of_the_motion_along_the_path": 0.67, "atoms_around_the_adatom_A": "W 0.00 0.00 0.00; Ni 0.23 1.04 -1.93; Al -1.30 -1.33 -1.66; Al 1.65 -1.24 -1.56; Ni -2.55 0.81 -1.76; Al -1.23 2.91 -1.62; Ni 3.03 0.84 -1.83; Al 1.64 2.90 -1.64; Ni 0.23 -3.26 -1.81; Ni 0.21 -1.16 -3.74; Al -1.25 0.83 -3.78"}, "other site 1": {"energy_over_the_lowest_site_eV": 0.993, "nearest_neighbours_A": "2 Al at 2.41, 2 Ni at 2.45", "height_over_the_clean_slab's_outermost_atom_A": 1.55, "most_displaced_atom_of_the_slab": "Al, by 0.32 Å", "adatom's_Bader_charge_e": -0.82, "adatom's_Hirshfeld_moment_muB": 0.0, "change_in_the_work_function_eV": -0.59, "atoms_around_the_adatom_A": "W 0.00 0.00 0.00; Al -1.71 0.00 -1.69; Al 1.71 0.00 -1.69; Ni 0.00 1.89 -1.55; Ni 0.00 -1.89 -1.55; Ni 0.00 0.00 -3.64; Ni 2.98 -2.07 -1.75; Ni 2.98 2.07 -1.75; Ni -2.98 -2.07 -1.75; Ni -2.98 2.07 -1.75"}}, "in_the_other_searches": {"rev-vdW-DF2": {"lowest site": {"nearest_neighbours_A": "2 Ni at 2.29, 2 Al at 2.55", "size_of_the_adatom's_moment_muB": 0.0}, "saddle of the easiest hop": {"nearest_neighbours_A": "1 Ni at 2.20, 2 Al at 2.52", "size_of_the_adatom's_moment_muB": 0.0}}, "RPBE": {"lowest site": {"nearest_neighbours_A": "2 Ni at 2.31, 2 Al at 2.56", "size_of_the_adatom's_moment_muB": 0.0}, "saddle of the easiest hop": {"nearest_neighbours_A": "1 Ni at 2.24, 1 Al at 2.55, 1 Al at 2.56", "size_of_the_adatom's_moment_muB": 1.35}}}, "clean_surface": {"work_function_eV": {"r²SCAN+rVV10": 4.87, "rev-vdW-DF2": 4.87, "RPBE": 4.61}, "top_layer's_d_band_centre_from_the_Fermi_level_eV": {"r²SCAN+rVV10": {"Ni": -1.64}}}, "free_atom": {"moment_muB": {"r²SCAN+rVV10": 6.0, "rev-vdW-DF2": 6.0, "RPBE": 6.0}, "note": "Each is that method's lowest state, while the real atom has 4 unpaired electrons (by ASE's table)."}, "run_times": ["r²SCAN+rVV10 relaxation of a clean slab (64 atoms): 407 s on 16 vCPUs (AMD EPYC).", "search for sites and paths on the learned potential PET-OMat-S v1.0.0 (65 atoms): 65 s on 8 vCPUs (AMD EPYC).", "r²SCAN+rVV10 single points that steer the search in the DFT code, 4 runs (65 atoms): 87 to 253 s each on 16 vCPUs (AMD EPYC, Intel Xeon 6975P-C).", "search for sites and paths on the learned potential PET-OMat-S v1.0.0, corrected to the DFT points so far, 9 runs (65 atoms): 100 to 218 s each on 8 vCPUs (AMD EPYC, Intel Xeon).", "r²SCAN+rVV10 points that settle a minimum, and its search for lower states, in the DFT code, 3 runs (65 atoms): 279 to 1,200 s each on 16 vCPUs (AMD EPYC).", "r²SCAN+rVV10 points that settle a saddle, and its search for lower states, in the DFT code, 2 runs (65 atoms): 605 to 768 s each on 16 vCPUs (AMD EPYC, Intel Xeon).", "r²SCAN+rVV10 single point of a clean slab, with the search for lower states, in the DFT code (64 atoms): 502 s on 16 vCPUs (AMD EPYC).", "r²SCAN+rVV10 states of a free atom in the DFT code (1 atoms): 32 s on 8 vCPUs (AMD EPYC).", "r²SCAN+rVV10 single points for the adatom's vibrations in the DFT code, 2 runs (65 atoms): 687 to 708 s each on 16 vCPUs (AMD EPYC 9755).", "rev-vdW-DF2 relaxation of a clean slab, 2 runs (64 atoms): 36 to 160 s each on 16 vCPUs (AMD EPYC).", "rev-vdW-DF2 single point of a clean slab, with the search for lower states, in the DFT code (64 atoms): 246 s on 16 vCPUs (Intel Xeon).", "rev-vdW-DF2 states of a free atom in the DFT code (1 atoms): 30 s on 8 vCPUs (AMD EPYC).", "rev-vdW-DF2 points that settle a minimum, and its search for lower states, in the DFT code (65 atoms): 232 s on 16 vCPUs (Intel Xeon).", "rev-vdW-DF2 points that settle a saddle, and its search for lower states, in the DFT code, 3 runs (65 atoms): 355 to 465 s each on 16 vCPUs (AMD EPYC, Intel Xeon).", "rev-vdW-DF2 single points that steer the search in the DFT code, 2 runs (65 atoms): 81 to 126 s each on 16 vCPUs (AMD EPYC 9755).", "RPBE relaxation of a clean slab, 2 runs (64 atoms): 27 to 177 s each on 16 vCPUs (AMD EPYC).", "RPBE single point of a clean slab, with the search for lower states, in the DFT code (64 atoms): 148 s on 16 vCPUs (AMD EPYC).", "RPBE states of a free atom in the DFT code (1 atoms): 13 s on 8 vCPUs (AMD EPYC).", "RPBE points that settle a minimum, and its search for lower states, in the DFT code (65 atoms): 477 s on 16 vCPUs (Intel Xeon).", "RPBE points that settle a saddle, and its search for lower states, in the DFT code, 2 runs (65 atoms): 246 to 320 s each on 16 vCPUs (AMD EPYC, Intel Xeon).", "RPBE single points that steer the search in the DFT code, 2 runs (65 atoms): 59 to 92 s each on 16 vCPUs (AMD EPYC 9755)."]}